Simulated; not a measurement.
{"formula": "BaPdAuGa2", "space_group": "P4/nmm", "property": "optical response and colour of a metal", "method": {"name": "r²SCAN", "program": "dft", "known_error": "In our tests on 21 metals, its reflectance near 633 nm missed the measured one by 4 percentage points in the median, but by 19 to 28 in copper, TiN and AuAl₂, and in an earlier test by 38 in VN."}, "notes": ["The spectrum is that of independent particles, without local fields or spin–orbit coupling. The free electrons' damping isn't calculated, but taken as 0.1 eV. The transitions between bands are smeared by 0.1 eV, and their lifetimes, which would smooth peaks and dips, are left out.", "A reflectance is a flat surface's at normal incidence, and the colour is that of its mirror reflection in daylight. They and ε are means over polarisations. The film is free-standing and has that mean ε, and the sunlight is AM1.5G. The sphere is far smaller than the wavelength, and a value for a range is a mean over photon energy.", "r²SCAN puts the filled d bands of Au too high, so any transitions from them begin too low, in a true metal by some tenths of an eV.", "The lowest plasmon is taken as the first energy at which ε₁ rises through zero with an ε₂ under 2, or under 5 if that zero is sharp. The strongest peak of energy loss can lie far higher. Over 8 eV ε₁ often grazes zero, so the plasmon can be many eV wide, and another zero could have counted. Its energy hasn't been tested against measurement."], "values": {"unscreened_plasma_energy_of_free_electrons_eV": 4.46, "least_unscreened_plasma_energy_over_polarisations_eV": 2.86, "polarisation_of_plasmon_and_onset": "across c", "lowest_plasmon_eV": 11.03, "interband_onset_eV": null, "reflectance_percent": {"450 nm": 55, "550 nm": 69, "633 nm": 70, "650 nm": 70}, "permittivity_at_633_nm": {"ε1": -13, "ε2": 16}, "interband_ε2": {"0.5 eV": 66, "0.75 eV": 53, "1 eV": 46, "1.25 eV": 28, "1.5 eV": 21, "2 eV": 14, "3 eV": 6.3, "5 eV": 6.8}, "plasmonic_quality_−ε1/ε2_at_633_nm": 0.84, "colour_CIELAB": {"L*": 86, "a*": -2, "b*": 12, "C*": 12}, "sunlight_absorbed_by_an_opaque_piece_percent": 33, "daylight_through_a_10_nm_film_percent": 34, "width_of_hyperbolic_range_eV": 0.0, "absorption_of_a_small_sphere_in_water_um2_per_um3": {"400 to 700 nm": 27, "700 to 1350 nm": 4.7}, "mean_interband_ε2_from_800_to_2500_nm": 42}, "structure": {"origin_choice": 2, "cell": {"a": 4.577, "c": 10.516}, "sites": [["Ba", "2c", 0.25, 0.25, 0.2445], ["Pd", "2a", 0.75, 0.25, 0], ["Au", "2c", 0.25, 0.25, 0.6317], ["Ga", "2b", 0.75, 0.25, 0.5], ["Ga", "2c", 0.25, 0.25, 0.8925]], "relaxed_in": "r²SCAN", "starting_structure": "a calculated one from the Open Quantum Materials Database"}, "ground_state": {"method": "r²SCAN", "program": "dft", "energy_above_hull_meV_per_atom": 23, "magnetic_order": "none"}, "notes_on_the_results": {"notes": ["The free electrons' plasma energy is 4.46 eV (5.1 across c and 2.9 along c). The plasmon is given for light polarised across c, where the crystal conducts best. That polarisation's ε₁ first rises through zero at 4.44 eV, but with an ε₂ of 4.2 that is too damped to count as a plasmon. With such a loss a zero counts only if its width is under a fifth of its energy, and this one's width is 3.65 eV. The lowest zero that is sharp, or has little loss, is the plasmon at 11.03 eV.", "Up to 8 eV, the mean ε₂ of the transitions between bands has a local peak of 6.8 at 4.9 eV. For light polarised across c, the ε₂ of the transitions between bands is already over 1 at 0.3 eV, the lowest energy that is looked at, so no onset is given. A clear window, in which it stays under 1 just above the plasmon, is looked for only where the plasmon lies under 5 eV.", "At 633 nm, depending on the polarisation, it reflects 69% across c and 73% along c, a contrast of 5 points by the unrounded values.", "The absorption of a small sphere of it in water has no strong, clear peak between 0.5 and 5 eV, but rises to 64 μm² per μm³ by 5 eV. The sphere's plasmon needs ε₁ near −3.5 and a small ε₂.", "From 3.00 eV to 4.43 eV, ε₁ is negative for one polarisation and positive for another, and that is the widest of several such stretches. But to count as hyperbolic it has to be larger in size than ε₂ in both, and no such range is 0.05 eV wide. Within that stretch it comes nearest at 3.40 eV, where ε is −3.1 + 5.1i across c and 2.9 + 5.4i along c."]}, "run_times": {"this_property": ["r²SCAN single point with independent-particle optics (10 atoms, 256 k-points, 128-point k-mesh for the optics, 159 bands, k·p interpolation between the k-points): 2.0 min on 4 vCPUs (AMD EPYC)."]}}